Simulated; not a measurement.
{"formula": "Cs2H2F", "space_group": "C2/m", "property": "band gap", "method": {"name": "HSE06, without phonons or spin–orbit coupling, but for the values that name the coupling", "program": "dft", "known_error": "In our tests on 150 semiconductors to which it gave 1 to 4 eV, HSE06 missed the measured gap by 0.3 eV on average, and was up to about 1 eV too narrow in ionic ones."}, "notes": ["HSE06's band edges were sought on its k-mesh, at points where the ground state's bands lie at or near their edges, and where its own levels pointed to a narrower gap. So a place that symmetry doesn't fix is usually taken from those bands, and is only rough.", "Coordinates of k are in the reciprocal axes of the conventional cell."], "structure": {"cell": {"a": 15.567, "b": 4.276, "c": 9.62, "beta": 126.68}, "sites": [["Cs", "4i", 0.0912, 0, 0.4209], ["Cs", "4i", 0.2036, 0, 0.1234], ["H", "4i", 0.3349, 0, 0.6922], ["H", "4i", 0.4765, 0, 0.9512], ["F", "4i", 0.1403, 0, 0.7693]], "relaxed_in": "r²SCAN+rVV10", "starting_structure": "a calculated one from the Alexandria database"}, "values": {"band_gap_eV": 3.29, "gap_type": "indirect", "valence_top_at": "near k = (0, 0.2, 0.5)", "conduction_bottom_at": "zone-boundary point k = (1, 0, −0.5)", "least_direct_gap_eV": 3.55, "least_direct_gap_at": "zone-boundary point k = (1, 0, −0.5)", "band_gap_with_spin_orbit_eV": 3.29}, "ground_state": {"method": "r²SCAN+rVV10", "program": "dft", "energy_above_hull_meV_per_atom": 64, "band_gap_eV": 2.55, "magnetic_order": "none"}, "notes_on_the_results": {"notes": ["Spin–orbit coupling doesn't change the gap in r²SCAN on this structure, and so is taken not to change HSE06's."]}, "run_times": {"this_property": ["HSE06 single point with band energies (10 atoms, 54 k-points, bands at 5 k-points): 17 s on 16 vCPUs (Intel Xeon).", "r²SCAN single point, 2 runs (10 atoms): 6 s (40 k-points) and 20 s (160 k-points) on 4 vCPUs (Intel Xeon).", "r²SCAN single point with band energies (10 atoms, 40 k-points, bands at 101 k-points): 7 s on 16 vCPUs (Intel Xeon).", "r²SCAN single point with band energies, 2 runs (10 atoms, 40 k-points): 12 s (bands at 17 k-points) and 17 s (bands at 33 k-points) on 4 vCPUs (Intel Xeon).", "r²SCAN+SOC single point with band energies (10 atoms, 40 k-points, with a search for the band edges over many further k-points): 12 s on 16 vCPUs (Intel Xeon).", "Together these used 13 vCPU-minutes.", "Of these, the runs added for a study of the band edges with spin–orbit coupling (methods run: r²SCAN, r²SCAN+SOC) used 8.7 vCPU-minutes.", "A calculation may also rest on runs that weren't added for it."]}}